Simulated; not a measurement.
{"formula": "BaAsSe2F", "space_group": "P-1", "property": "spin–orbit splittings at the band edges", "method": {"name": "r²SCAN with spin–orbit coupling", "program": "dft", "known_error": "In our tests on 11 semiconductors with no atom heavier than tellurium, r²SCAN's split-off energies were typically 5% under the measured ones (in Carrier and Wei, arXiv:cond-mat/0403409), while its gaps are usually too narrow, and its spin splittings have had only one test against measurement (Sakano et al., arXiv:1205.3005)."}, "notes": ["The bands, and so the gap, were made self-consistent with spin–orbit coupling, with no atom moved.", "The crystal has an inversion, which with time reversal keeps every level twofold, so no band's spins are split.", "Coordinates of k are in the reciprocal axes of the conventional cell.", "The remaining notes are on the crystal's structure and ground state.", "The gap in r²SCAN+rVV10 is typically 20 to 30% too narrow, by our tests."], "values": {"r²SCAN_gap_without_the_coupling_eV": 1.66, "r²SCAN_gap_with_the_coupling_eV": 1.58, "valence_top_at": "near k = (−0.13, 0.15, 0.5)", "conduction_bottom_at": "near k = (0.4, 0.42, −0.12)", "valence_spin_splitting_meV": 0, "valence_spin_splitting_coefficient_α_eV_Å": 0, "conduction_spin_splitting_meV": 0, "conduction_spin_splitting_coefficient_α_eV_Å": 0}, "structure": {"cell": {"a": 6.133, "b": 6.32, "c": 13.485, "alpha": 85.13, "beta": 85.75, "gamma": 89.53}, "sites": [["Ba", "2i", 0.2286, 0.4753, 0.1121], ["Ba", "2i", 0.2719, 0.014, 0.8901], ["As", "2i", 0.2574, 0.6389, 0.6267], ["As", "2i", 0.2501, 0.9799, 0.3727], ["Se", "2i", 0.1415, 0.3481, 0.392], ["Se", "2i", 0.2118, 0.9585, 0.202], ["Se", "2i", 0.285, 0.5291, 0.7957], ["Se", "2i", 0.3445, 1.0137, 0.6264], ["F", "2i", -0.0002, 0.751, 0.0026], ["F", "2i", 0.4993, 0.2557, 0.9967]], "relaxed_in": "r²SCAN+rVV10", "starting_structure": "a guess, made by putting other elements into another crystal's structure, and relaxing or resizing it with learned potentials"}, "ground_state": {"method": "r²SCAN+rVV10", "program": "dft", "energy_above_hull_meV_per_atom": 0, "magnetic_order": "none"}, "notes_on_the_results": {"notes": ["Without the coupling, neither edge is a threefold level that lies clear of the other bands, so no split-off energy is given."]}, "run_times": {"this_property": ["r²SCAN single point (20 atoms, 24 k-points): 27 s on 4 vCPUs (AMD EPYC).", "r²SCAN single point (20 atoms, 90 k-points): 21 s on 16 vCPUs (AMD EPYC).", "r²SCAN single point with band energies, 2 runs (20 atoms, 24 k-points): 14 s (bands at 31 k-points) and 22 s (bands at 70 k-points) on 16 vCPUs (AMD EPYC).", "r²SCAN+SOC single point with band energies (20 atoms, 24 k-points, with a search for the band edges over many further k-points): 22 s on 16 vCPUs (AMD EPYC).", "Together these used 23 vCPU-minutes."]}}